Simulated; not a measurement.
{"formula": "TiPt", "space_group": "Pnma", "property": "relaxed structure and formation energy", "method": {"name": "r²SCAN", "program": "dft", "known_error": "On alloys and other crystals with few anions or none in our tests, it missed measured formation enthalpies by 0.05 eV per atom and volumes by 1.5% on average. Its competing phases and elements may have used any of our builds. Put on one zero, their energies agreed within 0.13 meV per atom in nine of ten, but about one magnetic run in fifty ended in another state."}, "notes": ["The values with spin–orbit coupling rest on a further run, with no atom moved. All the others leave it out.", "The hull is built from a list of measured and predicted phases of these elements, in the same method. Most of those were relaxed by a learned potential and then loosely by DFT, which in a few left the potential's cell as it was.", "In our tests the cohesive energies of 22 transition metals missed by 0.4 eV per atom on average, and a compound carries its elements' errors in proportion.", "The states at the Fermi level are averaged over about 0.1 eV.", "The formation energy is relative to ω-Ti (lower in r²SCAN than its usual form) and fcc Pt."], "structure": {"cell": {"a": 5.718, "b": 4.289, "c": 5.265}, "sites": [["Ti", "4c", 0.1667, 0.25, 0.1397], ["Pt", "4c", 0.0466, 0.25, 0.6647]], "relaxed_in": "r²SCAN", "before_relaxation": {"source": "a calculated one from the Open Quantum Materials Database", "space_group": "Pnma", "cell": {"a": 5.091, "b": 4.476, "c": 5.498}, "sites": [["Ti", "4c", 0.1343, 0.25, 0.121], ["Pt", "4c", 0.0844, 0.25, 0.6317]]}}, "values": {"formation_energy_eV_per_atom": -1.001, "energy_above_hull_meV_per_atom": 0, "cohesive_energy_eV_per_atom": 6.18, "band_gap_eV": 0.0, "states_at_fermi_level_per_eV_per_atom": 0.56, "unenhanced_sommerfeld_coefficient_mJ_per_K2_per_mol_of_atoms": 1.32, "density_g_per_cm3": 12.5, "volume_Å3_per_atom": 16.14, "magnetic_order": "none", "formation_energy_with_spin_orbit_eV_per_atom": -0.999, "band_gap_with_spin_orbit_eV": 0.0, "states_at_fermi_level_with_spin_orbit_per_eV_per_atom": 0.53, "dimensions_of_bonding": 3, "is_polar": false, "nearest_neighbours_Å": {"Ti–Pt": 2.59}, "neighbours": {"Ti": "7 Pt at 2.59 to 2.85 Å and 4 Ti (2 at 3.09 and 2 at 3.22 Å)", "Pt": "7 Ti at 2.59 to 2.85 Å and 4 Pt (2 at 2.81 and 2 at 3.00 Å)"}, "lowest_mixture_of_other_formulas": [{"formula": "Ti5Pt3", "space_group": "P-4m2", "share_of_atoms": 0.5, "formation_energy_eV_per_atom": -0.866, "structure_is_by_analogy": true}, {"formula": "Ti3Pt5", "space_group": "Ibam", "share_of_atoms": 0.5, "formation_energy_eV_per_atom": -1.021, "structure_is_from": "the Materials Project"}], "energy_above_that_mixture_meV_per_atom": -57}, "measured": ["Measured on TiPt (Pm-3m): volume 16.26 Å³/atom (diffraction)."], "notes_on_the_results": {"notes": ["DFT reaches this structure both by itself and after a learned potential has taken the relaxation's first steps. No distortion of lower symmetry was looked for, except any that an order of spins or orbitals brings, so the crystal may be unstable against one.", "Another structure of this formula, one built by analogy in space group P2_1/m, lies 5 meV per atom below the crystal, which counts as a tie, and its volume is about 4% smaller.", "Another structure of this formula, one from the Materials Project in space group Pmma, lies 2 meV per atom above the crystal, which counts as a tie, and its volume is about 4% smaller.", "No lower state came from starting with parallel or opposed spins."]}, "run_times": {"relaxation_and_ground_state": ["The learned potential PET-MAD, first guess at the structure, which DFT may not use (8 atoms): 14 s on 4 vCPUs (AMD EPYC).", "r²SCAN single point, 11 runs (8 atoms): from 11 s (240 k-points, light settings) to 36 s (240 k-points, spin-polarised, light settings) on 4 vCPUs (Intel Xeon), summing to 4.0 min.", "r²SCAN single point, 2 runs (16 atoms, 128 k-points, spin-polarised, light settings): 15 to 29 s each on 16 vCPUs (Intel Xeon).", "r²SCAN relaxation (8 atoms, 300 k-points, 6 steps): 11 s on 16 vCPUs (Intel Xeon).", "r²SCAN relaxation, 2 runs (8 atoms, 120 k-points): 11 s (2 steps) and 22 s (8 steps) on 4 vCPUs (Intel Xeon).", "r²SCAN single point with band energies (8 atoms, 350 k-points, bands at 300 k-points): 14 s on 16 vCPUs (Intel Xeon).", "r²SCAN single point with density of states (8 atoms, 180 k-points, 1,440-point k-mesh for the density of states): 10 s on 16 vCPUs (AMD EPYC).", "r²SCAN+SOC single point with density of states (8 atoms, 180 k-points, 1,440-point k-mesh for the density of states): 22 s on 16 vCPUs (AMD EPYC).", "Together these used 46 vCPU-minutes."]}}